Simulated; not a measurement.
{"property": "core-level binding energies and their shifts (XPS)", "surface": "bare Ru(0001)", "species": "SiH(NMe2)3 (tris(dimethylamino)silane), adsorbed whole. 3 of its N are each bonded to 1 Ru of the surface.", "structure_from": "r²SCAN+rVV10 in our DFT code relaxed it, after a search with a learned potential. It's the lowest structure found in which the adsorbate stays whole, but the search also met a lower product of a reaction. In that functional it lies at -2.13 eV from the clean slab and the free adsorbate.", "series": ["Core levels after adsorption of the dimethylaminosilanes on bare Ru(0001), changing the number of amino groups", "Core levels after adsorption of SiH(NMe2)3 on the close-packed faces of bare metals, changing the metal", "Core levels after adsorption of SiH(NMe2)3 on the metals, nitrides and oxides that meet in selective deposition, changing the surface", "Core levels after adsorption of SiH(NMe2)3 on Ru(0001), changing how the surface is ended"], "slab": "The slab was cut from the bulk crystal, with 4 atomic layers. The lowest 2 are held at the bulk's places. Here its cell has 64 Ru, Si, 19 H, 6 C and 3 N in all, on 1.01 nm², which makes 0.99 of the added species per nm².", "definition": "A binding energy is the energy that takes one electron out of that atom's core shell, with the other electrons relaxed and the nuclei held, as in the main line of an X-ray photoelectron spectrum (XPS). It counts from the Fermi level. For a shift from a gas, the clean face's work function is added. A shift is this line less the other, so that a positive one is a higher binding energy. Its initial-state part is the change in the depth of the shell's Kohn–Sham level without a hole, and its final-state part is the rest, which is negative where the hole is better screened. Satellites, multiplets and vibrations are left out.", "method": "Plane-wave PAW DFT in VASP 6.6.1, in r²SCAN, RPBE and PBEsol, all on that one structure, with a cutoff of 450 eV, real-space projectors, Gaussian smearing of 0.15 eV, a shifted 3×3 mesh, and the Coulomb kernel cut off across the vacuum. The PAW files are Ru, Si_GW, H, C and N_GW. Each energy is the difference of two self-consistent total energies, with and without the hole (ΔSCF). The hole is spherical and has no spin, and the rest of the core is frozen. The runs have no spin. The electron goes to the Fermi level. Our own classical correction, for a charge and its mirror image with the calculated dipole, takes out the repulsion of the hole's periodic images. Charges are Bader's, from critic2, and count the hole's own. They're only a rough guide to a shift, since a hole makes its atom's basin swell, and the border between two atoms of one element moves easily. So a species' gain of Bader electrons overstates what the hole draws from the slab, most of all where its atom is bonded to the surface. A bond here is a distance within about 0.4 Å of the sum of two covalent radii.", "scale": "The calculation gives only differences, so each functional is made to match one measured line of each element, which no shift depends on: Si 2p3/2 at 107.1 eV in SiH4 gas (our estimate from the 107.3 eV that Ozaki et al., 2016 give for Si 2p, which we take for the doublet's centre); N 1s at 405.52 eV in NH3 gas (as given by Jana and Herbert, 2023); C 1s at 290.84 eV in CH4 gas (as given by Wang and Chong, 2025); Ru 3d5/2 at 280 eV from the Fermi level in ruthenium (as given by the X-Ray Data Booklet).", "known_errors": "Our lab check was on faces of metals, clean and with atoms or small molecules. r²SCAN missed 19 measured shifts of the substrate's own top atoms by 0.07 eV on average, or 20% of their mean size (RPBE by 0.06 eV and PBEsol by 0.06 eV), and by 0.1 at most, and had the right sign in 15 of the 15 of 0.2 eV or more. It missed 34 binding energies by 0.20 eV on average, or 0.05% (RPBE by 0.26 eV and PBEsol by 0.27 eV), and by 0.7 at most. In a change of those from one species or surface to another it missed by 0.29 eV, or 23% of the changes' mean size. That met our own marks. It had no case like this one, with such a species on this sort of substrate, so these values' errors may be larger. On the molecules by which we chose the PAW files, r²SCAN's shifts differed on average from those of all-electron PySCF, whose whole core relaxes, by 0.18 eV for Si (7%; 6 molecules; 0.11 eV in the final-state part alone), 0.04 eV for N (1%; 8 molecules; 0.02 eV in the final-state part alone), 0.05 eV for C (1%; 10 molecules; 0.03 eV in the final-state part alone) and 0.34 eV for Ru (5%; 3 molecules; 0.07 eV in the final-state part alone). In tests on Al, Cu or Ru, a line moved by 0.02 eV on average and 0.07 at most with the holes twice as far apart, at the same coverage (6 holes, in PBEsol); by 0.01 eV on average and 0.02 at most with a finer k-mesh (6 holes, in PBEsol); by 0.04 eV on average and 0.14 at most with a cutoff of 600 eV and exact projectors (6 holes, in r²SCAN). At the top of a tall species the holes' distance moved one by 0.11 eV. No thicker slab of a metal was tested. No shift of a surface species from a free molecule was checked against measurements, and such a one also has the error of the face's vacuum level. The lines are for this coverage, and include the field of the species in the other cells. In three PBEsol tests outside metals, a quarter of the coverage moved a line by 0.14 to 0.37 eV, or 14 to 27% of the species' change to the vacuum level. A line also depends on its structure: bonds 0.02 Å shorter moved one molecule's Hf 4f by 0.22 eV.", "substrate": {"about": "Its own lines are of a hole in a supercell of 96 atoms of the bulk crystal, at the slab's calculated lattice. The scales' crystals have lattices of their own, so even a pure metal's line can differ a little from the one that sets its scale.", "binding_energy_eV": {"Ru 3d5/2": {"r²SCAN": 279.99, "RPBE": 280.0, "PBEsol": 279.99}}, "clean_face's_work_function_eV": {"r²SCAN": 5.05, "RPBE": 4.87, "PBEsol": 5.17}, "work_function_with_the_species_in_r²SCAN_eV": 3.11}, "lines": [{"line": "Si 2p3/2", "atom": "Si1", "which_is": "Si in SiH(NMe2)3, bonded to H and 3 N", "atoms_like_it_with_itself": 1, "bond_lengths_ang": {"H": [1.52], "N": [1.8, 1.8, 1.8]}, "height_over_the_clean_face's_outermost_heavy_atom_ang": 2.6, "binding_energy_eV": {"r²SCAN": 102.18, "RPBE": 102.08, "PBEsol": 102.03}, "shifts": [{"from": "free SiH(NMe2)3's Si bonded to H and 3 N", "eV": {"r²SCAN": 1.06, "RPBE": 0.89, "PBEsol": 1.12}, "initial-state_part_in_r²SCAN_eV": 3.42, "final-state_part_in_r²SCAN_eV": -2.36}], "in_r²SCAN": {"bader_charge_without_and_with_the_hole_e": [2.82, 2.21], "species'_gain_of_bader_electrons_with_the_hole": 0.8, "correction_for_the_hole's_images_already_included_eV": -0.02}}, {"line": "N 1s", "atom": "N2", "which_is": "N in SiH(NMe2)3, bonded to 2 C and Si, and to Ru of the surface", "atoms_like_it_with_itself": 3, "bond_lengths_ang": {"C": [1.48, 1.49], "Si": [1.8], "surface Ru": [2.23]}, "height_over_the_clean_face's_outermost_heavy_atom_ang": 2.3, "binding_energy_eV": {"r²SCAN": 399.68, "RPBE": 399.66, "PBEsol": 399.77}, "shifts": [{"from": "free SiH(NMe2)3's N bonded to 2 C and Si", "eV": {"r²SCAN": 0.99, "RPBE": 0.83, "PBEsol": 1.03}, "initial-state_part_in_r²SCAN_eV": 3.58, "final-state_part_in_r²SCAN_eV": -2.59}], "in_r²SCAN": {"bader_charge_without_and_with_the_hole_e": [-1.45, -1.31], "species'_gain_of_bader_electrons_with_the_hole": 0.62, "correction_for_the_hole's_images_already_included_eV": -0.02}}, {"line": "C 1s", "atom": "C3", "which_is": "C in SiH(NMe2)3, bonded to 3 H and N", "atoms_like_it_with_itself": 6, "bond_lengths_ang": {"H": [1.08, 1.09, 1.1], "N": [1.49]}, "height_over_the_clean_face's_outermost_heavy_atom_ang": 3.0, "binding_energy_eV": {"r²SCAN": 285.87, "RPBE": 285.79, "PBEsol": 285.72}, "shifts": [{"from": "free SiH(NMe2)3's C bonded to 3 H and N", "eV": {"r²SCAN": -0.21, "RPBE": -0.39, "PBEsol": -0.21}, "initial-state_part_in_r²SCAN_eV": 2.12, "final-state_part_in_r²SCAN_eV": -2.33}], "in_r²SCAN": {"bader_charge_without_and_with_the_hole_e": [0.23, -0.82], "species'_gain_of_bader_electrons_with_the_hole": 0.56, "range_of_the_like_atoms'_initial-state_shifts_from_this_one_eV": [0.0, 0.17], "correction_for_the_hole's_images_already_included_eV": -0.03}}, {"line": "Ru 3d5/2", "atom": "Ru4", "which_is": "surface Ru bonded to 9 Ru, and to N of the species", "atoms_like_it_with_itself": 3, "bond_lengths_ang": {"Ru": "2.63 to 2.79", "species N": [2.23]}, "height_over_the_clean_face's_outermost_heavy_atom_ang": 0.1, "binding_energy_eV": {"r²SCAN": 279.82, "RPBE": 279.82, "PBEsol": 279.85}, "shifts": [{"from": "the substrate's own line", "eV": {"r²SCAN": -0.18, "RPBE": -0.17, "PBEsol": -0.15}, "initial-state_part_in_r²SCAN_eV": -0.15, "final-state_part_in_r²SCAN_eV": -0.03}], "in_r²SCAN": {"bader_charge_without_and_with_the_hole_e": [0.05, -0.22], "correction_for_the_hole's_images_already_included_eV": 0.0}}], "agreement_of_the_functionals": {"shifts_whose_sign_they_agree_on": 4, "shifts_whose_sign_they_disagree_on": 0, "their_mean_span": "0.16 eV, or 26% of the shifts' mean size"}, "clean_face's_top_atoms'_binding_energies_in_r²SCAN_eV": ["Ru bonded to 9 Ru, 0.0 Å deep: 279.65", "Ru bonded to 12 Ru, 2.0 Å deep: 280.16"], "structure": {"about": "In Å, with z along the outward normal. The atoms with lines are numbered, and the rest of the species and the slab's nearest atoms follow.", "cell_ang": [[10.788, 0.0, 0.0], [-5.394, 9.343, 0.0], [0.0, 0.0, 21.0]], "atoms": ["Si1 0.00 0.00 0.00", "N2 1.47 1.01 -0.27", "C3 2.71 0.54 0.42", "Ru4 -1.40 0.80 -2.49", "H 0.00 0.00 1.52", "C 1.30 2.40 0.22", "H 1.07 2.41 1.30", "H 0.53 2.93 -0.33", "H 2.24 2.94 0.04", "H 3.09 -0.37 -0.01", "H 2.53 0.42 1.49", "H 3.48 1.30 0.26", "C -1.82 2.07 0.41", "N -1.61 0.77 -0.27", "C -2.73 -0.07 0.22", "H -1.63 1.98 1.49", "H -2.87 2.36 0.25", "H -1.22 2.86 -0.02", "H -3.67 0.46 0.04", "H -2.63 -0.28 1.29", "H -2.80 -1.01 -0.34", "C 1.43 -2.32 0.22", "N 0.14 -1.78 -0.27", "C -0.88 -2.62 0.41", "H 2.28 -1.92 -0.34", "H 1.43 -3.41 0.05", "H 1.56 -2.13 1.30", "H -0.90 -2.40 1.49", "H -1.87 -2.49 -0.02", "H -0.61 -3.66 0.26", "Ru 0.01 -1.61 -2.49", "Ru 1.39 0.81 -2.49", "Ru -2.73 -1.59 -2.62", "Ru -0.01 3.16 -2.62", "Ru -2.66 7.77 -2.62", "Ru -2.69 1.55 -4.65", "Ru -1.33 -0.78 -4.63", "Ru 0.01 1.54 -4.63", "Ru -4.08 0.78 -2.62", "Ru -2.71 3.13 -2.61", "Ru -2.67 -6.20 -2.62", "Ru -4.03 5.41 -2.62", "Ru -1.36 -3.92 -2.61", "Ru -6.72 0.78 -2.61", "Ru -4.05 -3.89 -2.61", "Ru 0.00 7.77 -2.61", "Ru -1.34 5.45 -2.61"]}, "run_times": ["the ground state of a slab in VASP, in PBEsol and then RPBE and then r²SCAN (93 atoms): 1,678 s on 16 vCPUs (AMD EPYC).", "a core hole of a slab in VASP, in PBEsol and then RPBE and then r²SCAN, 4 runs (93 atoms): 1,250 to 2,093 s each on 16 vCPUs (AMD EPYC, Intel Xeon)."]}